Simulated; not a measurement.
{"material": "amorphous LaAlO₃", "defect": "Ga in place of La", "method": "These results are calculated by density functional theory, in the hybrid HSE06 unless a key names another functional. The film is modelled by 6 periodic cells, with no surface, which were chosen from 8 for a low energy and a wide gap. First the learned potential PET-MAD-S 1.6 quenched them from the melt at about 60 K/ps, with springs to keep hot anions from pairing. r²SCAN then aged each by keeping whichever of over 100 local disturbances lowered it, and r²SCAN+rVV10 relaxed it to zero stress. Plain r²SCAN then relaxed its atoms once more. Each site is a random La atom of a cell. The film only relaxes about the defect, and isn't melted or annealed with it, so an impurity that was there during growth may be bonded otherwise. Our plane-wave PAW DFT code relaxed each charge at fixed volume and spin, first in r²SCAN (500 eV) from distorted starts and from the neighbouring charges' structures, and then in HSE06 (450 eV) from the best of those, at the k-point (¼, ¼, ¼), with Γ too for the band edges. Spin–orbit coupling and zero-point motion are left out. Charged cells have Kumagai and Oba's correction, and vertical levels that of Gake et al., both in our own code, with the film's dielectric constants from perturbation theory in r²SCAN, at Γ in one to three of its cells.", "known_error": "In our tests, mostly on vacancies, H and main-group guests in oxides and nitrides, a site's thermodynamic level in HSE06 moved by 0.05 eV in VASP at the same structures (root mean square), by 0.2 in a cell four times as large, and by 0.2 with 60% more starts, which moved a mean of six sites by 0.1. Most hardly moved, and a few by 1 eV or more. Those starts moved HSE06's vertical levels by 0.4 eV, and formation energies in both HSE06 and r²SCAN by 0.2, apart from two sites in Si₃N₄. Where we compared them, HSE06's gaps of such cells lay from about 1.5 eV under measured ones (SiO₂ and AlN) to about 1 over (Nb₂O₅), so whether a level near an edge is in a real film's gap isn't settled.", "check_against_measurements": "In HSE06, eleven vertical levels in amorphous oxides were 0.9 eV from measured absorption, photoemission and detrapping energies (root mean square), which misses our bar of 0.6, though an absorption also has the attraction that these leave out. The error in a change was 1.2 eV, against 2.1 for predicting none. HSE06's thermodynamic levels in two silicate glasses failed against redox potentials in melts: under 80% of pairs were in order, and changes were worse than predicting none. A melt compensates each charge and these cells don't, and the errors follow the defect's charge, by about 1 eV for each unit.", "definitions": "A level is the Fermi level at which two relaxed charges are equal in energy, whatever barrier lies between them. A vertical level keeps the atoms of its first charge, and has no attraction between electron and hole. Each method's edges are its own highest filled and lowest empty levels of the same cell with nothing added. They can be tail states, and they and the film's own traps can lie on the miscoordinated atoms that a fast quench leaves. U is the level at which a charge gains an electron less that at which it loses one. It is given only at sites where every carrier is on or beside the defect, and the spin on the Ga changes in both steps with no bond between anions made or broken, so its mean needn't be the difference of the mean levels. A carrier counts as spread if under about half of it lies in a sphere of 15 atoms' volume. So small a cell can't hold a shallow, hydrogen-like state. A state with no unpaired electron is spin-restricted. Each method has its own state of each charge, which is the lowest that it found, except that one with a spread carrier has to be 0.7 eV lower to count, and one with a carrier trapped elsewhere 0.5 eV. Charges that weren't tried can be lower, as the film itself can trap further carriers. A bond is any contact within 0.45 Å of the covalent radii's sum that no third atom bridges at over 80°. Formation energies have the Fermi level at the method's own valence edge, and exchange atoms with α-Ga and double hcp La. They leave out what the glass itself gained, where undoing the defect shows a gain. If the Ga held all the change, its formal valence would be the charge plus 3.", "charges_tried": ["+1", "0", "−1", "−2"], "sites": 6, "levels": [{"charges": "+1/0", "above_valence_edge_in_hse06_ev": {"mean": 0.89, "standard_deviation": 0.24, "sites": 6}, "below_conduction_edge_in_hse06_ev": {"mean": 4.38, "standard_deviation": 0.2, "sites": 6}, "above_valence_edge_by_site_in_hse06_ev": [0.54, 1.08, 1.13, 0.98, 0.96, 0.64], "above_valence_edge_where_all_carriers_are_on_or_beside_the_defect_in_hse06_ev": {"mean": 0.72, "standard_deviation": 0.23, "sites": 3}, "above_valence_edge_in_r2scan_ev": {"mean": 0.19, "standard_deviation": 0.22, "sites": 6}, "notes_on_hse06": ["At 3 of the 6 sites the spin changes on the atoms beside the Ga, and hardly on the Ga itself.", "At 3 of the 6 sites a carrier lies mainly on the film's atoms beyond the defect's first neighbours at charge +1, in a trap that the film has anyway or that the defect made."]}, {"charges": "0/−1", "above_valence_edge_in_hse06_ev": {"mean": 4.24, "standard_deviation": 0.27, "sites": 6}, "below_conduction_edge_in_hse06_ev": {"mean": 1.02, "standard_deviation": 0.25, "sites": 6}, "above_valence_edge_by_site_in_hse06_ev": [4.05, 4.11, 4.68, 4.29, 4.39, 3.94], "above_valence_edge_in_r2scan_ev": {"mean": 3.42, "standard_deviation": 0.29, "sites": 6}}, {"charges": "−1/−2", "above_valence_edge_in_hse06_ev": {"mean": 3.54, "standard_deviation": 0.16, "sites": 6}, "below_conduction_edge_in_hse06_ev": {"mean": 1.73, "standard_deviation": 0.18, "sites": 6}, "above_valence_edge_by_site_in_hse06_ev": [3.47, 3.6, 3.48, 3.53, 3.82, 3.35], "above_valence_edge_in_r2scan_ev": {"mean": 2.78, "standard_deviation": 0.17, "sites": 6}}, {"charges": "0/−2", "above_valence_edge_in_hse06_ev": {"mean": 3.89, "standard_deviation": 0.18, "sites": 6}, "below_conduction_edge_in_hse06_ev": {"mean": 1.37, "standard_deviation": 0.17, "sites": 6}, "above_valence_edge_by_site_in_hse06_ev": [3.76, 3.85, 4.08, 3.91, 4.11, 3.65], "above_valence_edge_in_r2scan_ev": {"mean": 3.1, "standard_deviation": 0.18, "sites": 6}}], "vertical_levels": [{"from_charge": "+1", "to_charge": "0", "above_valence_edge_in_hse06_ev": {"mean": 2.4, "standard_deviation": 0.2, "sites": 3}, "below_conduction_edge_in_hse06_ev": {"mean": 2.87, "standard_deviation": 0.12, "sites": 3}, "above_valence_edge_by_site_in_hse06_ev": [2.23, null, null, 2.62, null, 2.34], "notes_on_hse06": ["At 3 of the 6 sites there is no value, as a carrier lay away from the defect, the orbital nearest the gap wasn't the defect's, the changed state wasn't found on it, or a calculation failed. The mean leaves such sites out."]}, {"from_charge": "−1", "to_charge": "0", "above_valence_edge_in_hse06_ev": {"mean": 1.9, "standard_deviation": 0.45, "sites": 6}, "below_conduction_edge_in_hse06_ev": {"mean": 3.37, "standard_deviation": 0.42, "sites": 6}, "above_valence_edge_by_site_in_hse06_ev": [1.71, 1.77, 2.76, 1.79, 1.88, 1.47]}, {"from_charge": "−1", "to_charge": "−2", "above_valence_edge_in_hse06_ev": {"mean": 5.13, "standard_deviation": 0.25, "sites": 6}, "below_conduction_edge_in_hse06_ev": {"mean": 0.14, "standard_deviation": 0.23, "sites": 6}, "above_valence_edge_by_site_in_hse06_ev": [5.05, 4.98, 5.48, 5.14, 5.32, 4.8], "notes_on_hse06": ["At 2 of the 6 sites it lies within the conduction band."]}, {"from_charge": "−2", "to_charge": "−1", "above_valence_edge_in_hse06_ev": {"mean": 1.72, "standard_deviation": 0.3, "sites": 6}, "below_conduction_edge_in_hse06_ev": {"mean": 3.55, "standard_deviation": 0.33, "sites": 6}, "above_valence_edge_by_site_in_hse06_ev": [1.3, 1.95, 1.84, 1.39, 1.98, 1.86]}], "u_by_charge_in_hse06_ev": {"−1": {"mean": -0.7, "standard_deviation": 0.26, "sites": 6}}, "states_in_hse06": [{"charge": "+1", "sites_by_where_its_carriers_lie": {"on or beside the defect": 3, "some trapped elsewhere in the film": 3}, "sites_where_it_is_the_lowest_of_the_charges_tried_somewhere_in_the_gap": 6, "sites_by_unpaired_electrons": {"1": 6}, "sites_by_element_with_most_spin": {"O": 6}, "the_guests_spin_and_bonds_are_of": "the 3 of these sites with no carrier elsewhere", "spin_on_the_added_Ga_where_the_state_has_unpaired_electrons": {"mean": -0.01, "standard_deviation": 0.0, "sites": 3}, "bonds_of_the_added_Ga": {"O": {"mean_number": 4.3, "mean_length_angstrom": 1.9}}, "formation_energy_in_r2scan_ev": {"mean": 4.76, "standard_deviation": 0.74, "sites": 6}}, {"charge": "0", "sites_where_it_is_the_lowest_of_the_charges_tried_somewhere_in_the_gap": 6, "sites_by_unpaired_electrons": {"0": 6}, "bonds_of_the_added_Ga": {"O": {"mean_number": 4.2, "mean_length_angstrom": 1.9}}, "formation_energy_in_r2scan_ev": {"mean": 4.95, "standard_deviation": 0.71, "sites": 6}}, {"charge": "−1", "sites_by_where_its_carriers_lie": {"on or beside the defect": 6}, "sites_where_it_is_the_lowest_of_the_charges_tried_somewhere_in_the_gap": 0, "sites_by_unpaired_electrons": {"1": 6}, "sites_by_element_with_most_spin": {"Ga": 6}, "spin_on_the_added_Ga_where_the_state_has_unpaired_electrons": {"mean": 0.57, "standard_deviation": 0.05, "sites": 6}, "bonds_of_the_added_Ga": {"O": {"mean_number": 3.2, "mean_length_angstrom": 1.94}}, "formation_energy_in_r2scan_ev": {"mean": 8.37, "standard_deviation": 0.76, "sites": 6}}, {"charge": "−2", "sites_by_where_its_carriers_lie": {"on or beside the defect": 6}, "sites_where_it_is_the_lowest_of_the_charges_tried_somewhere_in_the_gap": 6, "sites_by_unpaired_electrons": {"0": 6}, "bonds_of_the_added_Ga": {"O": {"mean_number": 2.3, "mean_length_angstrom": 2.07}, "Al": {"mean_number": 0.2, "mean_length_angstrom": 2.46}, "La": {"mean_number": 0.2, "mean_length_angstrom": 3.49}}, "formation_energy_in_r2scan_ev": {"mean": 11.15, "standard_deviation": 0.92, "sites": 6}}], "film": {"cells": 6, "atoms_in_a_cell": {"Al": 21, "La": 21, "O": 63}, "atoms_of_all_its_cells_by_number_of_bonds_in_r2scan": {"Al": {"4": 109, "5": 17}, "La": {"5": 3, "6": 33, "7": 62, "8": 23, "9": 5}, "O": {"3": 127, "4": 239, "5": 12}}, "density_in_r2scan_rvv10_g_per_cm3": 4.96, "static_dielectric_constant_in_r2scan": 16.1, "electronic_dielectric_constant_in_r2scan": 3.51, "gap_in_hse06_ev": 5.27, "gap_in_r2scan_ev": 4.18, "cells_found_to_trap_one_hole_stably_with_nothing_added_in_hse06": "6 of 6", "level_of_that_hole_above_valence_edge_in_hse06_ev": {"mean": 0.91, "standard_deviation": 0.12, "sites": 6}, "cells_found_to_trap_one_electron_stably_with_nothing_added_in_hse06": "6 of 6", "level_of_that_electron_above_valence_edge_in_hse06_ev": {"mean": 4.81, "standard_deviation": 0.15, "sites": 6}}, "run_times": ["a batch of r²SCAN relaxations in our DFT code, 135 runs (105 atoms): 17 to 846 s each on 16 vCPUs (AMD EPYC, Intel Xeon).", "a batch of r²SCAN single points in our DFT code, 6 runs (105 atoms): 11 to 14 s each on 16 vCPUs (AMD EPYC).", "a batch of HSE06 relaxations in our DFT code, 42 runs (105 atoms): 105 to 2,698 s each on 16 vCPUs (AMD EPYC).", "a batch of HSE06 single points in our DFT code, 12 runs (105 atoms): 31 to 751 s each on 16 vCPUs (AMD EPYC)."]}